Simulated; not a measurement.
{"formula": "TiV12Al3", "space_group": "Pmmm", "property": "altermagnetism and spin splitting", "method": {"name": "r²SCAN", "program": "dft", "known_error": "Its classing of a given order agreed with a second analysis for all 137 antiferromagnets in our tests, so it is as sure as the calculated order and structure."}, "notes": ["In the calculated order, spins are opposed in all of the V1–V1 pairs at 2.36 Å and in all of the V2–V2 pairs at 2.37 Å. An element's sites are numbered as they come in the structure. The real crystal's pattern can be another.", "The remaining notes are on the crystal's structure and ground state.", "r²SCAN can give a metal moments that are too large, or that the real one lacks, and can choose the wrong order."], "caution": "The crystal's structure or ground state is in some doubt; see the notes after the results.", "values": {"is_altermagnet": false, "largest_spin_moment_within_a_sphere_μB": 1.12}, "structure": {"cell": {"a": 4.815, "b": 4.854, "c": 9.567}, "sites": [["Ti", "1a", 0, 0, 0], ["V", "2k", 0.2449, 0.5, 0], ["V", "2l", 0.246, 0.5, 0.5], ["V", "2s", 0.5, 0, 0.1301], ["V", "2s", 0.5, 0, 0.3797], ["V", "4u", 0, 0.2494, 0.2497], ["Al", "1c", 0, 0, 0.5], ["Al", "2t", 0.5, 0.5, 0.2504]], "relaxed_in": "r²SCAN", "starting_structure": "a calculated one from the Alexandria database"}, "ground_state": {"method": "r²SCAN", "program": "dft", "energy_above_hull_meV_per_atom": 96, "magnetic_order": "antiferromagnetic"}, "notes_on_the_results": {"notes": ["It isn't an altermagnet, since a translation takes one spin's atoms to the other's, which makes the two spins' bands the same at every k-point. None of the orders that were searched is one.", "The remaining notes are on the crystal's structure and ground state.", "In its magnetic order, a distortion strains the crystal by up to 1.0% and shifts atoms by up to 0.05 Å, which is averaged out in the structure that is given."]}}